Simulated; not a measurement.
{"formula": "Pr5Si3N9", "space_group": "Cmce", "property": "orbital make-up of the electronic states", "method": {"name": "r²SCAN, with Löwdin's projections of the states", "program": "our DFT code", "known_error": "In our tests on 61 crystals, our DFT code and VASP agreed within 0.05 eV on a centre and 1 point on a share nine times in ten, but another choice of orbitals often changes a share by 10 to 60% of itself, and typically moves a centre by 0.1 eV, or by 0.3 for an early metal's d and 0.7 for a metal's p."}, "notes": ["Our DFT code projects the states on free atoms' orbitals, made orthogonal by Löwdin's method, and our own script averages over energy, so counts and shares are approximate.", "A shell's centre is the mean energy of the middle 80% of its filled states, over all its element's atoms, and its marks are the means around their 10% and 90% points. Its count includes its share of the bonds, so a formally empty shell has one too.", "What a shell has below the lowest energy that is counted, as in the 2s bands of N, O and F, is left out, so its count can be short.", "Energies are from the valence-band top, and states are counted down to −12 eV. A shell may have gaps between its marks, so its centre is a mean and needn't be a level. Weight in a distant band can pull a mark far out, and the centre too.", "The shares of the highest filled and the lowest empty state are means over any states that are degenerate with them. Those within 0.3 eV can differ, since a flatter band nearby can outweigh that state.", "The rest of the states lies in shells that aren't named, such as most elements' outer s, or in no orbital, as between the atoms. Most metals' empty p shells aren't projected on, so their neighbours' counts and shares take in part of that weight.", "The d shell of Pr is wide enough to take in part of the neighbours' states, so its weight in the filled states can be too high.", "The remaining notes are on the crystal's structure and ground state.", "Pr is calculated as trivalent, with its 4f electrons held in the core, so their moment and levels are left out. Its PAW file is pslibrary's, regenerated with an added f projector that was set by agreement with VASP.", "The gap in r²SCAN is usually too narrow, but the 4f levels that are left out, above all Pr's and Tb's, can really lie inside a wide gap, and make the real one narrower still."], "values": {"filled_shells": {"Pr 5d": {"electrons_per_atom": 1.4, "centre_eV": -2.58, "lower_mark_eV": -4.7, "upper_mark_eV": -1.0}, "Si 3p": {"electrons_per_atom": 1.1, "centre_eV": -4.61, "lower_mark_eV": -7.1, "upper_mark_eV": -2.4}, "N 2p": {"electrons_per_atom": 4.3, "centre_eV": -2.48, "lower_mark_eV": -5.5, "upper_mark_eV": -0.7}}, "shares_within_0.3_eV_of_the_valence_band_top_percent": {"N 2p": 90, "Pr 5d": 5, "the rest": 4}, "shares_within_0.3_eV_of_the_conduction_band_bottom_percent": {"Pr 5d": 81, "N 2p": 10, "Si 3p": 2, "the rest": 7}, "shares_of_the_highest_filled_state_percent": {"N 2p": 92, "Pr 5d": 5, "the rest": 3}, "shares_of_the_lowest_empty_state_percent": {"Pr 5d": 83, "N 2p": 7, "Si 3p": 2, "the rest": 8}}, "structure": {"cell": {"a": 10.598, "b": 11.341, "c": 15.949}, "sites": [["Pr", "8d", 0.2059, 0, 0], ["Pr", "8f", 0, 0.0059, 0.388], ["Pr", "8f", 0, 0.0134, 0.8347], ["Pr", "16g", 0.2101, 0.2423, 0.6307], ["Si", "8e", 0.25, 0.0367, 0.25], ["Si", "8f", 0, 0.226, 0.2744], ["Si", "8f", 0, 0.2397, 0.4826], ["N", "8f", 0, 0.1359, 0.0471], ["N", "8f", 0, 0.1598, 0.7048], ["N", "8f", 0, 0.2251, 0.8763], ["N", "16g", 0.125, 0.133, 0.2584], ["N", "16g", 0.1314, 0.1471, 0.4985], ["N", "16g", 0.2376, 0.0347, 0.8456]], "relaxed_in": "r²SCAN", "starting_structure": "a measured one from the Crystallography Open Database"}, "ground_state": {"method": "r²SCAN", "program": "our DFT code", "energy_above_hull_meV_per_atom": 0, "magnetic_order_without_4f_moments": "none"}, "run_times": {"this_property": ["Our DFT code, r²SCAN single point with density of states (68 atoms, 48 k-points, 196-point k-mesh for the density of states): 5.3 min on 16 vCPUs (AMD EPYC)."]}}